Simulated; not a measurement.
{"formula": "Ca2H2(CN2)", "space_group": "P-3m1", "property": "band gap", "method": {"name": "HSE06, without phonons or spin–orbit coupling, but for the values that name the coupling", "program": "dft", "known_error": "In our tests on crystals other than halides to which it gave 4 to 6 eV, HSE06 missed 14 measured band gaps by 0.4 eV on average, nearly always too narrow, and 28 edges of absorption by as much, either way."}, "notes": ["HSE06's band edges were sought on its k-mesh, at points where the ground state's bands lie at or near their edges, and where its own levels pointed to a narrower gap. So a place that symmetry doesn't fix is usually taken from those bands, and is only rough.", "Coordinates of k are in the reciprocal axes of the conventional cell."], "values": {"band_gap_eV": 4.03, "gap_type": "indirect", "valence_top_at": "near k = (0.09, 0.06, 0)", "conduction_bottom_at": "L", "least_direct_gap_eV": 4.93, "least_direct_gap_at": "L", "band_gap_with_spin_orbit_eV": 4.03}, "structure": {"cell": {"a": 3.739, "c": 8.048}, "sites": [["Ca", "2d", "1/3", "2/3", 0.3017], ["C", "1a", 0, 0, 0], ["N", "2c", 0, 0, 0.1526], ["H", "2d", "1/3", "2/3", 0.5911]], "relaxed_in": "r²SCAN", "starting_structure": "a calculated one from the Alexandria database"}, "ground_state": {"method": "r²SCAN", "program": "dft", "energy_above_hull_meV_per_atom": 18, "band_gap_eV": 3.28, "magnetic_order": "none"}, "notes_on_the_results": {"notes": ["Spin–orbit coupling doesn't change the gap in r²SCAN on this structure, and so is taken not to change HSE06's."]}, "run_times": {"this_property": ["HSE06 single point with band energies (7 atoms, 75 k-points, bands at 8 k-points): 10 s on 16 vCPUs (Intel Xeon).", "r²SCAN+SOC single point with band energies (7 atoms, 108 k-points, with a search for the band edges over many further k-points): 3 s on 16 vCPUs (Intel Xeon).", "Together these used 3.5 vCPU-minutes.", "Of these, the runs added for a study of the band edges with spin–orbit coupling (methods run: r²SCAN+SOC) used 48 vCPU-seconds.", "A calculation may also rest on runs that weren't added for it."]}}